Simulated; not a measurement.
{"material": "amorphous B₀.₆Ta₀.₄O₁.₉ on 4H-SiC", "family": "amorphous insulators on GaN and silicon carbide", "design": {"channel": "4H-SiC", "host": "B", "guest": "Ta", "share": 0.4, "nitrogen": 0}, "what": "one periodic stack of amorphous B₀.₆Ta₀.₄O₁.₉ and 4H-SiC(0001), with two interfaces", "formula": "Ta15B23C120H24O84Si120", "method": "Quenched from the melt with the learned potential PET-MAD, and partly relaxed in r²SCAN with the channel's inner planes held. The barriers use this stack's line-up, HSE06 edges for the channel, and dielectric-dependent PBE0 edges for the vibrating glass. The channel is two mirrored halves, whose backs are capped with hydrogen and face each other across a gap.", "check_against_measurements": {"summary": "Barriers for holes were compared with 18 photoemission values from three groups, mostly of simple oxides on GaN. A change of insulator within one group's values was 0.63 eV off, against 1.03 eV for predicting no change, but among the metal oxides alone it was hardly better than predicting no change. Barriers for electrons failed the same check (1.6 eV off, no better than no change), and oxynitrides, the interface's own dipole and the other properties are unchecked.", "properties": {"barrier for holes": {"bar": "missed, with an error in a change of 0.63 eV, where 0.5 was allowed and predicting no change gives 1.03", "least_change_taken_as_resolved": "0.65 eV"}}, "failed": {"barrier for electrons": "an error in a change of 1.63 eV, against a bar of 0.50 and 1.60 for predicting no change"}}, "caveats": ["The hybrid's gaps of these glasses can miss those of real films by about 2 eV either way. Silica's is 9.9 eV against a measured 8.9 (Afanas'ev and Stesmans, 2000), and MgO's barriers on GaN are 2.3 eV for holes and 0.1 for electrons, against a measured 1.2 and 2.8 (Supardan and colleagues, 2019)."], "caution": "Some of these results are doubtful; see the notes after them.", "quench_ps": 13.8, "barriers_ev": {"electrons": 0.909, "holes": 2.721}, "r2scan_gap_at_one_k_point_ev": 2.864, "largest_force_left_ev_angstrom": 0.07, "structure_from_learned_potential": {"lattice_angstrom": [[9.228, 5.328, 0.0], [-9.228, 5.328, 0.0], [0.0, 0.0, 47.166]], "sites_fractional": [["Si", 0.9976, 0.4973, 0.581], ["Si", 0.1647, 0.8361, 0.5821], ["Si", 0.0025, 0.0084, 0.5806], ["Si", 0.1648, 0.3302, 0.5805], ["Si", 0.3323, 0.6683, 0.5819], ["Si", 0.3327, 0.1672, 0.5815], ["Si", 0.4994, 0.4995, 0.5802], ["Si", 0.6676, 0.8397, 0.5813], ["Si", 0.5032, 0.0078, 0.5801], ["Si", 0.6633, 0.331, 0.5801], ["Si", 0.8341, 0.6729, 0.5817], ["Si", 0.8363, 0.1755, 0.5806], ["C", 0.1643, 0.6674, 0.5689], ["C", 0.3325, 0.0008, 0.5678], ["C", 0.1692, 0.1685, 0.5666], ["C", 0.3319, 0.501, 0.5684], ["C", 0.4992, 0.8365, 0.5684], ["C", 0.4987, 0.3331, 0.5671], ["C", 0.6663, 0.6704, 0.5683], ["C", 0.8339, 0.0055, 0.5681], ["C", 0.6693, 0.1699, 0.5662], ["C", 0.8314, 0.5025, 0.5688], ["C", 0.9993, 0.8379, 0.5681], ["C", 0.0024, 0.3361, 0.5666], ["Si", 0.1663, 0.6668, 0.5283], ["Si", 0.3328, 0.0001, 0.5279], ["Si", 0.1674, 0.1668, 0.5273], ["Si", 0.3327, 0.5, 0.528], ["Si", 0.4998, 0.8339, 0.528], ["Si", 0.4994, 0.3327, 0.5275], ["Si", 0.6668, 0.6674, 0.5279], ["Si", 0.8334, 0.0011, 0.5278], ["Si", 0.6672, 0.1671, 0.527], ["Si", 0.8329, 0.5005, 0.5281], ["Si", 0.0, 0.8342, 0.5279], ["Si", 0.0005, 0.3337, 0.5273], ["C", 0.1667, 0.5, 0.5144], ["C", 0.3333, 0.8333, 0.5144], ["C", 0.1667, 1.0, 0.5144], ["C", 0.3333, 0.3333, 0.5144], ["C", 0.5, 0.6667, 0.5144], ["C", 0.5, 0.1667, 0.5144], ["C", 0.6667, 0.5, 0.5144], ["C", 0.8333, 0.8333, 0.5144], ["C", 0.6667, 1.0, 0.5144], ["C", 0.8333, 0.3333, 0.5144], ["C", 0.0, 0.6667, 0.5144], ["C", 0.0, 0.1667, 0.5144], ["Si", 0.1667, 0.5, 0.4742], ["Si", 0.3333, 0.8333, 0.4742], ["Si", 0.1667, 1.0, 0.4742], ["Si", 0.3333, 0.3333, 0.4742], ["Si", 0.5, 0.6667, 0.4742], ["Si", 0.5, 0.1667, 0.4742], ["Si", 0.6667, 0.5, 0.4742], ["Si", 0.8333, 0.8333, 0.4742], ["Si", 0.6667, 1.0, 0.4742], ["Si", 0.8333, 0.3333, 0.4742], ["Si", 0.0, 0.6667, 0.4742], ["Si", 0.0, 0.1667, 0.4742], ["C", 0.1667, 0.6667, 0.4609], ["C", 0.3333, 0.0, 0.4609], ["C", 0.1667, 0.1667, 0.4609], ["C", 0.3333, 0.5, 0.4609], ["C", 0.5, 0.8333, 0.4609], ["C", 0.5, 0.3333, 0.4609], ["C", 0.6667, 0.6667, 0.4609], ["C", 0.8333, 0.0, 0.4609], ["C", 0.6667, 0.1667, 0.4609], ["C", 0.8333, 0.5, 0.4609], ["C", 0.0, 0.8333, 0.4609], ["C", 0.0, 0.3333, 0.4609], ["Si", 0.1667, 0.6667, 0.4209], ["Si", 0.3333, 0.0, 0.4209], ["Si", 0.1667, 0.1667, 0.4209], ["Si", 0.3333, 0.5, 0.4209], ["Si", 0.5, 0.8333, 0.4209], ["Si", 0.5, 0.3333, 0.4209], ["Si", 0.6667, 0.6667, 0.4209], ["Si", 0.8333, 0.0, 0.4209], ["Si", 0.6667, 0.1667, 0.4209], ["Si", 0.8333, 0.5, 0.4209], ["Si", 0.0, 0.8333, 0.4209], ["Si", 0.0, 0.3333, 0.4209], ["C", 1.0, 0.5, 0.4076], ["C", 0.1667, 0.8333, 0.4076], ["C", 0.0, 0.0, 0.4076], ["C", 0.1667, 0.3333, 0.4076], ["C", 0.3333, 0.6667, 0.4076], ["C", 0.3333, 0.1667, 0.4076], ["C", 0.5, 0.5, 0.4076], ["C", 0.6667, 0.8333, 0.4076], ["C", 0.5, 1.0, 0.4076], ["C", 0.6667, 0.3333, 0.4076], ["C", 0.8333, 0.6667, 0.4076], ["C", 0.8333, 0.1667, 0.4076], ["Si", 1.0, 0.5, 0.3675], ["Si", 0.1667, 0.8333, 0.3675], ["Si", 0.0, 0.0, 0.3675], ["Si", 0.1667, 0.3333, 0.3675], ["Si", 0.3333, 0.6667, 0.3675], ["Si", 0.3333, 0.1667, 0.3675], ["Si", 0.5, 0.5, 0.3675], ["Si", 0.6667, 0.8333, 0.3675], ["Si", 0.5, 1.0, 0.3675], ["Si", 0.6667, 0.3333, 0.3675], ["Si", 0.8333, 0.6667, 0.3675], ["Si", 0.8333, 0.1667, 0.3675], ["C", 0.1667, 0.6667, 0.3541], ["C", 0.3333, 0.0, 0.3541], ["C", 0.1667, 0.1667, 0.3541], ["C", 0.3333, 0.5, 0.3541], ["C", 0.5, 0.8333, 0.3541], ["C", 0.5, 0.3333, 0.3541], ["C", 0.6667, 0.6667, 0.3541], ["C", 0.8333, 0.0, 0.3541], ["C", 0.6667, 0.1667, 0.3541], ["C", 0.8333, 0.5, 0.3541], ["C", 0.0, 0.8333, 0.3541], ["C", 0.0, 0.3333, 0.3541], ["H", 0.1667, 0.6667, 0.3314], ["H", 0.3333, 0.0, 0.3314], ["H", 0.1667, 0.1667, 0.3314], ["H", 0.3333, 0.5, 0.3314], ["H", 0.5, 0.8333, 0.3314], ["H", 0.5, 0.3333, 0.3314], ["H", 0.6667, 0.6667, 0.3314], ["H", 0.8333, 0.0, 0.3314], ["H", 0.6667, 0.1667, 0.3314], ["H", 0.8333, 0.5, 0.3314], ["H", 0.0, 0.8333, 0.3314], ["H", 0.0, 0.3333, 0.3314], ["Si", 0.9959, 0.4971, 0.0008], ["Si", 0.1637, 0.8349, 0.001], ["Si", 0.0051, 0.9984, 0.0007], ["Si", 0.1707, 0.3378, 0.9972], ["Si", 0.334, 0.669, 0.0003], ["Si", 0.335, 0.1686, 0.0025], ["Si", 0.5063, 0.5037, 0.9986], ["Si", 0.672, 0.8405, 0.0003], ["Si", 0.498, 0.9984, 1.0], ["Si", 0.6622, 0.3319, 0.9984], ["Si", 0.8337, 0.6687, 0.0013], ["Si", 0.8343, 0.1633, 0.0009], ["C", 0.1646, 0.6664, 0.0129], ["C", 0.3332, 0.9992, 0.014], ["C", 0.1673, 0.1698, 0.013], ["C", 0.337, 0.502, 0.012], ["C", 0.5022, 0.835, 0.0134], ["C", 0.5018, 0.3367, 0.0137], ["C", 0.6672, 0.6707, 0.0131], ["C", 0.8387, 0.0008, 0.0142], ["C", 0.6665, 0.1669, 0.0124], ["C", 0.8294, 0.4981, 0.0131], ["C", 0.9994, 0.8324, 0.015], ["C", 0.0015, 0.3325, 0.0126], ["Si", 0.1661, 0.6666, 0.0533], ["Si", 0.3335, 0.9996, 0.0537], ["Si", 0.1664, 0.1678, 0.0532], ["Si", 0.3341, 0.4999, 0.0526], ["Si", 0.5005, 0.8336, 0.0534], ["Si", 0.5008, 0.3346, 0.0534], ["Si", 0.6662, 0.6674, 0.0533], ["Si", 0.8345, 0.9999, 0.0538], ["Si", 0.6665, 0.1671, 0.053], ["Si", 0.8321, 0.4992, 0.0533], ["Si", 0.9997, 0.8331, 0.0541], ["Si", 0.0007, 0.333, 0.053], ["C", 0.1667, 0.5, 0.0666], ["C", 0.3333, 0.8333, 0.0666], ["C", 0.1667, 1.0, 0.0666], ["C", 0.3333, 0.3333, 0.0666], ["C", 0.5, 0.6667, 0.0666], ["C", 0.5, 0.1667, 0.0666], ["C", 0.6667, 0.5, 0.0666], ["C", 0.8333, 0.8333, 0.0666], ["C", 0.6667, 1.0, 0.0666], ["C", 0.8333, 0.3333, 0.0666], ["C", 0.0, 0.6667, 0.0666], ["C", 0.0, 0.1667, 0.0666], ["Si", 0.1667, 0.5, 0.1068], ["Si", 0.3333, 0.8333, 0.1068], ["Si", 0.1667, 1.0, 0.1068], ["Si", 0.3333, 0.3333, 0.1068], ["Si", 0.5, 0.6667, 0.1068], ["Si", 0.5, 0.1667, 0.1068], ["Si", 0.6667, 0.5, 0.1068], ["Si", 0.8333, 0.8333, 0.1068], ["Si", 0.6667, 1.0, 0.1068], ["Si", 0.8333, 0.3333, 0.1068], ["Si", 0.0, 0.6667, 0.1068], ["Si", 0.0, 0.1667, 0.1068], ["C", 0.1667, 0.6667, 0.1201], ["C", 0.3333, 0.0, 0.1201], ["C", 0.1667, 0.1667, 0.1201], ["C", 0.3333, 0.5, 0.1201], ["C", 0.5, 0.8333, 0.1201], ["C", 0.5, 0.3333, 0.1201], ["C", 0.6667, 0.6667, 0.1201], ["C", 0.8333, 0.0, 0.1201], ["C", 0.6667, 0.1667, 0.1201], ["C", 0.8333, 0.5, 0.1201], ["C", 0.0, 0.8333, 0.1201], ["C", 0.0, 0.3333, 0.1201], ["Si", 0.1667, 0.6667, 0.1602], ["Si", 0.3333, 0.0, 0.1602], ["Si", 0.1667, 0.1667, 0.1602], ["Si", 0.3333, 0.5, 0.1602], ["Si", 0.5, 0.8333, 0.1602], ["Si", 0.5, 0.3333, 0.1602], ["Si", 0.6667, 0.6667, 0.1602], ["Si", 0.8333, 0.0, 0.1602], ["Si", 0.6667, 0.1667, 0.1602], ["Si", 0.8333, 0.5, 0.1602], ["Si", 0.0, 0.8333, 0.1602], ["Si", 0.0, 0.3333, 0.1602], ["C", 1.0, 0.5, 0.1734], ["C", 0.1667, 0.8333, 0.1734], ["C", 0.0, 0.0, 0.1734], ["C", 0.1667, 0.3333, 0.1734], ["C", 0.3333, 0.6667, 0.1734], ["C", 0.3333, 0.1667, 0.1734], ["C", 0.5, 0.5, 0.1734], ["C", 0.6667, 0.8333, 0.1734], ["C", 0.5, 1.0, 0.1734], ["C", 0.6667, 0.3333, 0.1734], ["C", 0.8333, 0.6667, 0.1734], ["C", 0.8333, 0.1667, 0.1734], ["Si", 1.0, 0.5, 0.2135], ["Si", 0.1667, 0.8333, 0.2135], ["Si", 0.0, 0.0, 0.2135], ["Si", 0.1667, 0.3333, 0.2135], ["Si", 0.3333, 0.6667, 0.2135], ["Si", 0.3333, 0.1667, 0.2135], ["Si", 0.5, 0.5, 0.2135], ["Si", 0.6667, 0.8333, 0.2135], ["Si", 0.5, 1.0, 0.2135], ["Si", 0.6667, 0.3333, 0.2135], ["Si", 0.8333, 0.6667, 0.2135], ["Si", 0.8333, 0.1667, 0.2135], ["C", 0.1667, 0.6667, 0.2269], ["C", 0.3333, 0.0, 0.2269], ["C", 0.1667, 0.1667, 0.2269], ["C", 0.3333, 0.5, 0.2269], ["C", 0.5, 0.8333, 0.2269], ["C", 0.5, 0.3333, 0.2269], ["C", 0.6667, 0.6667, 0.2269], ["C", 0.8333, 0.0, 0.2269], ["C", 0.6667, 0.1667, 0.2269], ["C", 0.8333, 0.5, 0.2269], ["C", 0.0, 0.8333, 0.2269], ["C", 0.0, 0.3333, 0.2269], ["H", 0.1667, 0.6667, 0.2496], ["H", 0.3333, 0.0, 0.2496], ["H", 0.1667, 0.1667, 0.2496], ["H", 0.3333, 0.5, 0.2496], ["H", 0.5, 0.8333, 0.2496], ["H", 0.5, 0.3333, 0.2496], ["H", 0.6667, 0.6667, 0.2496], ["H", 0.8333, 0.0, 0.2496], ["H", 0.6667, 0.1667, 0.2496], ["H", 0.8333, 0.5, 0.2496], ["H", 0.0, 0.8333, 0.2496], ["H", 0.0, 0.3333, 0.2496], ["O", 0.0213, 0.2843, 0.7921], ["O", 0.3435, 0.1694, 0.9683], ["O", 0.4097, 0.6172, 0.7361], ["O", 0.5116, 0.5394, 0.8257], ["Ta", 0.3336, 0.034, 0.8478], ["O", 0.1053, 0.5062, 0.9139], ["Ta", 0.8755, 0.8641, 0.7574], ["B", 0.8788, 0.7474, 0.6423], ["O", 0.81, 0.7958, 0.6589], ["O", 0.9584, 0.9225, 0.8896], ["O", 0.789, 0.0145, 0.9236], ["O", 0.6472, 0.3031, 0.6146], ["O", 0.7335, 0.7924, 0.8499], ["O", 0.5844, 0.7574, 0.7024], ["Ta", 0.6023, 0.7327, 0.8157], ["O", 0.4828, 0.0068, 0.8607], ["B", 0.1044, 0.1689, 0.6285], ["Ta", 0.6436, 0.8343, 0.6549], ["O", 0.4874, 0.4952, 0.7057], ["O", 0.0117, 0.0575, 0.7652], ["O", 0.4044, 0.8303, 0.9259], ["O", 0.5321, 0.8522, 0.8319], ["O", 0.1522, 0.1666, 0.6548], ["B", 0.1621, 0.4242, 0.8593], ["Ta", 0.4621, 0.2447, 0.9359], ["O", 0.7698, 0.797, 0.792], ["O", 0.6931, 0.7172, 0.9125], ["Ta", 0.7609, 0.8727, 0.8855], ["B", 0.1556, 0.8105, 0.6453], ["O", 0.716, 0.8842, 0.7432], ["O", 0.15, 0.3014, 0.615], ["O", 0.671, 0.4079, 0.8193], ["O", 0.5167, 0.1692, 0.6545], ["Ta", 0.1014, 0.4824, 0.8023], ["O", 0.4419, 0.3836, 0.6594], ["O", 0.643, 0.3286, 0.9634], ["Ta", 0.3208, 0.1407, 0.6583], ["O", 0.1269, 0.945, 0.9246], ["O", 0.6761, 0.8589, 0.6157], ["B", 0.9485, 0.1829, 0.8578], ["Ta", 0.0852, 0.1502, 0.802], ["O", 0.8256, 0.1352, 0.9664], ["O", 0.8726, 0.3388, 0.6571], ["O", 0.002, 0.7982, 0.7703], ["O", 0.0205, 0.9844, 0.966], ["O", 0.8849, 0.6385, 0.824], ["O", 0.2434, 0.5207, 0.7735], ["B", 0.898, 0.338, 0.6291], ["O", 0.1036, 0.9849, 0.8137], ["O", 0.3694, 0.5873, 0.9259], ["O", 0.691, 0.8716, 0.9654], ["O", 0.1272, 0.6673, 0.7922], ["Ta", 0.699, 0.5811, 0.9357], ["O", 0.8507, 0.1001, 0.8787], ["B", 0.5313, 0.9091, 0.858], ["O", 0.6106, 0.9892, 0.7156], ["Ta", 0.2179, 0.3844, 0.9205], ["Ta", 0.0583, 0.784, 0.8077], ["O", 0.9747, 0.1143, 0.8365], ["O", 0.0273, 0.2247, 0.9155], ["O", 0.4982, 0.4837, 0.6141], ["Ta", 0.9294, 0.4456, 0.9281], ["O", 0.3293, 0.6859, 0.9667], ["O", 0.5283, 0.6276, 0.6542], ["O", 0.4192, 0.2571, 0.8595], ["B", 0.6924, 0.0822, 0.6943], ["O", 0.2256, 0.9435, 0.662], ["O", 0.8295, 0.6731, 0.9669], ["O", 0.204, 0.01, 0.8779], ["O", 0.5176, 0.0387, 0.6143], ["O", 0.3654, 0.2328, 0.6963], ["O", 0.1813, 0.3541, 0.9631], ["O", 0.8204, 0.2561, 0.9139], ["O", 0.8654, 0.7641, 0.7221], ["O", 0.9034, 0.4317, 0.8129], ["O", 0.5351, 0.5108, 0.9638], ["O", 0.2791, 0.289, 0.8065], ["B", 0.6334, 0.8777, 0.7214], ["O", 0.4931, 0.9947, 0.9655], ["B", 0.5611, 0.1697, 0.6278], ["O", 0.2079, 0.5162, 0.8361], ["O", 0.152, 0.8515, 0.9666], ["B", 0.7687, 0.0052, 0.9523], ["B", 0.8187, 0.489, 0.8188], ["O", 0.2492, 0.4204, 0.8791], ["B", 0.4322, 0.3748, 0.6892], ["O", 0.337, 0.6673, 0.6161], ["B", 0.4915, 0.619, 0.7143], ["B", 0.3325, 0.7359, 0.6409], ["B", 0.3701, 0.7002, 0.9389], ["B", 0.4449, 0.9605, 0.938], ["O", 0.4849, 0.698, 0.783], ["O", 0.4597, 0.8233, 0.6544], ["O", 0.8367, 0.688, 0.6162], ["Ta", 0.9323, 0.6695, 0.6968], ["O", 0.1539, 0.8418, 0.6158], ["O", 0.7329, 0.0235, 0.6725], ["O", 0.8459, 0.2059, 0.6152], ["O", 0.3167, 0.2766, 0.9205], ["O", 0.7317, 0.2235, 0.6977], ["O", 0.8658, 0.5751, 0.919], ["O", 0.8076, 0.4685, 0.69], ["B", 0.3782, 0.612, 0.7643], ["B", 0.0957, 0.9618, 0.8973], ["O", 0.0841, 0.6859, 0.7125], ["O", 0.2178, 0.8448, 0.8345], ["B", 0.8782, 0.1609, 0.9091], ["O", 0.3308, 0.164, 0.616], ["O", 0.0132, 0.3287, 0.8602], ["Ta", 0.4685, 0.3346, 0.8245], ["O", 0.0143, 0.0376, 0.615], ["O", 0.451, 0.0741, 0.9222], ["O", 0.9917, 0.737, 0.6564], ["O", 0.2044, 0.7134, 0.651], ["O", 0.4117, 0.1381, 0.813], ["B", 0.0959, 0.9265, 0.9524], ["O", 0.9781, 0.4684, 0.6153], ["B", 0.4904, 0.5029, 0.6419], ["O", 0.9751, 0.4791, 0.9666], ["O", 0.5945, 0.4088, 0.9144], ["O", 0.5832, 0.8756, 0.881], ["B", 0.8034, 0.3424, 0.681]]}, "structure_after_r2scan": {"lattice_angstrom": [[9.228, 5.328, 0.0], [-9.228, 5.328, 0.0], [0.0, 0.0, 47.166]], "sites_fractional": [["Si", 0.9979, 0.4963, 0.5808], ["Si", 0.1646, 0.8346, 0.5819], ["Si", 0.0024, 0.0071, 0.5807], ["Si", 0.1647, 0.3296, 0.5804], ["Si", 0.3324, 0.6685, 0.5818], ["Si", 0.3331, 0.1663, 0.5814], ["Si", 0.4999, 0.4997, 0.5805], ["Si", 0.6674, 0.837, 0.5812], ["Si", 0.5034, 0.0063, 0.5798], ["Si", 0.6636, 0.33, 0.5802], ["Si", 0.8343, 0.6708, 0.5812], ["Si", 0.8357, 0.1737, 0.5801], ["C", 0.1645, 0.6666, 0.5688], ["C", 0.3325, 0.9996, 0.5679], ["C", 0.1692, 0.1676, 0.5667], ["C", 0.3323, 0.5008, 0.5688], ["C", 0.4999, 0.8355, 0.5684], ["C", 0.4991, 0.3333, 0.5675], ["C", 0.6666, 0.6689, 0.5682], ["C", 0.8334, 0.0035, 0.5683], ["C", 0.6691, 0.169, 0.566], ["C", 0.8317, 0.5012, 0.5687], ["C", 0.9997, 0.8371, 0.5682], ["C", 0.0026, 0.335, 0.5665], ["Si", 0.1662, 0.6665, 0.5282], ["Si", 0.3327, 0.9998, 0.5279], ["Si", 0.1674, 0.1666, 0.5273], ["Si", 0.3327, 0.4999, 0.5281], ["Si", 0.4999, 0.8337, 0.5279], ["Si", 0.4995, 0.3328, 0.5276], ["Si", 0.6667, 0.6671, 0.5279], ["Si", 0.8332, 0.0007, 0.5279], ["Si", 0.6673, 0.167, 0.527], ["Si", 0.8328, 0.5001, 0.528], ["Si", 0.0001, 0.8343, 0.5279], ["Si", 0.0006, 0.3335, 0.5272], ["C", 0.1667, 0.5, 0.5144], ["C", 0.3333, 0.8333, 0.5144], ["C", 0.1667, 1.0, 0.5144], ["C", 0.3333, 0.3333, 0.5144], ["C", 0.5, 0.6667, 0.5144], ["C", 0.5, 0.1667, 0.5144], ["C", 0.6667, 0.5, 0.5144], ["C", 0.8333, 0.8333, 0.5144], ["C", 0.6667, 1.0, 0.5144], ["C", 0.8333, 0.3333, 0.5144], ["C", 0.0, 0.6667, 0.5144], ["C", 0.0, 0.1667, 0.5144], ["Si", 0.1667, 0.5, 0.4742], ["Si", 0.3333, 0.8333, 0.4742], ["Si", 0.1667, 1.0, 0.4742], ["Si", 0.3333, 0.3333, 0.4742], ["Si", 0.5, 0.6667, 0.4742], ["Si", 0.5, 0.1667, 0.4742], ["Si", 0.6667, 0.5, 0.4742], ["Si", 0.8333, 0.8333, 0.4742], ["Si", 0.6667, 1.0, 0.4742], ["Si", 0.8333, 0.3333, 0.4742], ["Si", 0.0, 0.6667, 0.4742], ["Si", 0.0, 0.1667, 0.4742], ["C", 0.1667, 0.6667, 0.4609], ["C", 0.3333, 0.0, 0.4609], ["C", 0.1667, 0.1667, 0.4609], ["C", 0.3333, 0.5, 0.4609], ["C", 0.5, 0.8333, 0.4609], ["C", 0.5, 0.3333, 0.4609], ["C", 0.6667, 0.6667, 0.4609], ["C", 0.8333, 0.0, 0.4609], ["C", 0.6667, 0.1667, 0.4609], ["C", 0.8333, 0.5, 0.4609], ["C", 0.0, 0.8333, 0.4609], ["C", 0.0, 0.3333, 0.4609], ["Si", 0.1667, 0.6667, 0.4209], ["Si", 0.3333, 0.0, 0.4209], ["Si", 0.1667, 0.1667, 0.4209], ["Si", 0.3333, 0.5, 0.4209], ["Si", 0.5, 0.8333, 0.4209], ["Si", 0.5, 0.3333, 0.4209], ["Si", 0.6667, 0.6667, 0.4209], ["Si", 0.8333, 0.0, 0.4209], ["Si", 0.6667, 0.1667, 0.4209], ["Si", 0.8333, 0.5, 0.4209], ["Si", 0.0, 0.8333, 0.4209], ["Si", 0.0, 0.3333, 0.4209], ["C", 1.0, 0.5, 0.4076], ["C", 0.1667, 0.8333, 0.4076], ["C", 0.0, 0.0, 0.4076], ["C", 0.1667, 0.3333, 0.4076], ["C", 0.3333, 0.6667, 0.4076], ["C", 0.3333, 0.1667, 0.4076], ["C", 0.5, 0.5, 0.4076], ["C", 0.6667, 0.8333, 0.4076], ["C", 0.5, 1.0, 0.4076], ["C", 0.6667, 0.3333, 0.4076], ["C", 0.8333, 0.6667, 0.4076], ["C", 0.8333, 0.1667, 0.4076], ["Si", 1.0, 0.5, 0.3675], ["Si", 0.1667, 0.8333, 0.3675], ["Si", 0.0, 0.0, 0.3675], ["Si", 0.1667, 0.3333, 0.3675], ["Si", 0.3333, 0.6667, 0.3675], ["Si", 0.3333, 0.1667, 0.3675], ["Si", 0.5, 0.5, 0.3675], ["Si", 0.6667, 0.8333, 0.3675], ["Si", 0.5, 1.0, 0.3675], ["Si", 0.6667, 0.3333, 0.3675], ["Si", 0.8333, 0.6667, 0.3675], ["Si", 0.8333, 0.1667, 0.3675], ["C", 0.1667, 0.6667, 0.3541], ["C", 0.3333, 0.0, 0.3541], ["C", 0.1667, 0.1667, 0.3541], ["C", 0.3333, 0.5, 0.3541], ["C", 0.5, 0.8333, 0.3541], ["C", 0.5, 0.3333, 0.3541], ["C", 0.6667, 0.6667, 0.3541], ["C", 0.8333, 0.0, 0.3541], ["C", 0.6667, 0.1667, 0.3541], ["C", 0.8333, 0.5, 0.3541], ["C", 0.0, 0.8333, 0.3541], ["C", 0.0, 0.3333, 0.3541], ["H", 0.1667, 0.6667, 0.3314], ["H", 0.3333, 0.0, 0.3314], ["H", 0.1667, 0.1667, 0.3314], ["H", 0.3333, 0.5, 0.3314], ["H", 0.5, 0.8333, 0.3314], ["H", 0.5, 0.3333, 0.3314], ["H", 0.6667, 0.6667, 0.3314], ["H", 0.8333, 0.0, 0.3314], ["H", 0.6667, 0.1667, 0.3314], ["H", 0.8333, 0.5, 0.3314], ["H", 0.0, 0.8333, 0.3314], ["H", 0.0, 0.3333, 0.3314], ["Si", 0.9944, 0.4936, 0.0007], ["Si", 0.1629, 0.8325, 0.0013], ["Si", 0.0037, 0.996, 0.0009], ["Si", 0.1687, 0.3345, 0.9972], ["Si", 0.3324, 0.666, 0.0004], ["Si", 0.3343, 0.1662, 0.0023], ["Si", 0.5041, 0.5009, 0.9991], ["Si", 0.67, 0.8372, 0.0006], ["Si", 0.4966, 0.9956, 0.9998], ["Si", 0.6621, 0.3307, 0.9982], ["Si", 0.8333, 0.6662, 0.0014], ["Si", 0.8329, 0.1604, 0.0004], ["C", 0.1634, 0.6638, 0.0127], ["C", 0.3327, 0.9973, 0.014], ["C", 0.1669, 0.1676, 0.0128], ["C", 0.3351, 0.4993, 0.012], ["C", 0.5004, 0.8324, 0.0133], ["C", 0.5009, 0.3342, 0.0136], ["C", 0.6665, 0.6683, 0.0132], ["C", 0.8375, 0.9987, 0.0141], ["C", 0.6656, 0.1648, 0.0118], ["C", 0.8292, 0.4963, 0.0131], ["C", 0.9983, 0.8303, 0.015], ["C", 0.0002, 0.3295, 0.0125], ["Si", 0.1657, 0.666, 0.0532], ["Si", 0.3334, 0.9992, 0.0537], ["Si", 0.1663, 0.1674, 0.0531], ["Si", 0.3337, 0.4994, 0.0527], ["Si", 0.5002, 0.8331, 0.0533], ["Si", 0.5007, 0.334, 0.0534], ["Si", 0.6661, 0.667, 0.0533], ["Si", 0.8345, 0.9997, 0.0537], ["Si", 0.6663, 0.1668, 0.0528], ["Si", 0.832, 0.4987, 0.0532], ["Si", 0.9994, 0.8327, 0.0541], ["Si", 0.0003, 0.3322, 0.0529], ["C", 0.1667, 0.5, 0.0666], ["C", 0.3333, 0.8333, 0.0666], ["C", 0.1667, 1.0, 0.0666], ["C", 0.3333, 0.3333, 0.0666], ["C", 0.5, 0.6667, 0.0666], ["C", 0.5, 0.1667, 0.0666], ["C", 0.6667, 0.5, 0.0666], ["C", 0.8333, 0.8333, 0.0666], ["C", 0.6667, 1.0, 0.0666], ["C", 0.8333, 0.3333, 0.0666], ["C", 0.0, 0.6667, 0.0666], ["C", 0.0, 0.1667, 0.0666], ["Si", 0.1667, 0.5, 0.1068], ["Si", 0.3333, 0.8333, 0.1068], ["Si", 0.1667, 1.0, 0.1068], ["Si", 0.3333, 0.3333, 0.1068], ["Si", 0.5, 0.6667, 0.1068], ["Si", 0.5, 0.1667, 0.1068], ["Si", 0.6667, 0.5, 0.1068], ["Si", 0.8333, 0.8333, 0.1068], ["Si", 0.6667, 1.0, 0.1068], ["Si", 0.8333, 0.3333, 0.1068], ["Si", 0.0, 0.6667, 0.1068], ["Si", 0.0, 0.1667, 0.1068], ["C", 0.1667, 0.6667, 0.1201], ["C", 0.3333, 0.0, 0.1201], ["C", 0.1667, 0.1667, 0.1201], ["C", 0.3333, 0.5, 0.1201], ["C", 0.5, 0.8333, 0.1201], ["C", 0.5, 0.3333, 0.1201], ["C", 0.6667, 0.6667, 0.1201], ["C", 0.8333, 0.0, 0.1201], ["C", 0.6667, 0.1667, 0.1201], ["C", 0.8333, 0.5, 0.1201], ["C", 0.0, 0.8333, 0.1201], ["C", 0.0, 0.3333, 0.1201], ["Si", 0.1667, 0.6667, 0.1602], ["Si", 0.3333, 0.0, 0.1602], ["Si", 0.1667, 0.1667, 0.1602], ["Si", 0.3333, 0.5, 0.1602], ["Si", 0.5, 0.8333, 0.1602], ["Si", 0.5, 0.3333, 0.1602], ["Si", 0.6667, 0.6667, 0.1602], ["Si", 0.8333, 0.0, 0.1602], ["Si", 0.6667, 0.1667, 0.1602], ["Si", 0.8333, 0.5, 0.1602], ["Si", 0.0, 0.8333, 0.1602], ["Si", 0.0, 0.3333, 0.1602], ["C", 1.0, 0.5, 0.1734], ["C", 0.1667, 0.8333, 0.1734], ["C", 0.0, 0.0, 0.1734], ["C", 0.1667, 0.3333, 0.1734], ["C", 0.3333, 0.6667, 0.1734], ["C", 0.3333, 0.1667, 0.1734], ["C", 0.5, 0.5, 0.1734], ["C", 0.6667, 0.8333, 0.1734], ["C", 0.5, 1.0, 0.1734], ["C", 0.6667, 0.3333, 0.1734], ["C", 0.8333, 0.6667, 0.1734], ["C", 0.8333, 0.1667, 0.1734], ["Si", 1.0, 0.5, 0.2135], ["Si", 0.1667, 0.8333, 0.2135], ["Si", 0.0, 0.0, 0.2135], ["Si", 0.1667, 0.3333, 0.2135], ["Si", 0.3333, 0.6667, 0.2135], ["Si", 0.3333, 0.1667, 0.2135], ["Si", 0.5, 0.5, 0.2135], ["Si", 0.6667, 0.8333, 0.2135], ["Si", 0.5, 1.0, 0.2135], ["Si", 0.6667, 0.3333, 0.2135], ["Si", 0.8333, 0.6667, 0.2135], ["Si", 0.8333, 0.1667, 0.2135], ["C", 0.1667, 0.6667, 0.2269], ["C", 0.3333, 0.0, 0.2269], ["C", 0.1667, 0.1667, 0.2269], ["C", 0.3333, 0.5, 0.2269], ["C", 0.5, 0.8333, 0.2269], ["C", 0.5, 0.3333, 0.2269], ["C", 0.6667, 0.6667, 0.2269], ["C", 0.8333, 0.0, 0.2269], ["C", 0.6667, 0.1667, 0.2269], ["C", 0.8333, 0.5, 0.2269], ["C", 0.0, 0.8333, 0.2269], ["C", 0.0, 0.3333, 0.2269], ["H", 0.1667, 0.6667, 0.2496], ["H", 0.3333, 0.0, 0.2496], ["H", 0.1667, 0.1667, 0.2496], ["H", 0.3333, 0.5, 0.2496], ["H", 0.5, 0.8333, 0.2496], ["H", 0.5, 0.3333, 0.2496], ["H", 0.6667, 0.6667, 0.2496], ["H", 0.8333, 0.0, 0.2496], ["H", 0.6667, 0.1667, 0.2496], ["H", 0.8333, 0.5, 0.2496], ["H", 0.0, 0.8333, 0.2496], ["H", 0.0, 0.3333, 0.2496], ["O", 0.0385, 0.2434, 0.7929], ["O", 0.3441, 0.1652, 0.968], ["O", 0.4213, 0.6107, 0.7357], ["O", 0.5133, 0.4826, 0.8282], ["Ta", 0.3005, 0.9816, 0.8485], ["O", 0.0915, 0.4858, 0.9138], ["Ta", 0.857, 0.8102, 0.7618], ["B", 0.8714, 0.7311, 0.6424], ["O", 0.7907, 0.7618, 0.6601], ["O", 0.9463, 0.8924, 0.8903], ["O", 0.7844, 0.0004, 0.9235], ["O", 0.6484, 0.3004, 0.6147], ["O", 0.7133, 0.7534, 0.8518], ["O", 0.5974, 0.7556, 0.7032], ["Ta", 0.5738, 0.6718, 0.8189], ["O", 0.4446, 0.9456, 0.8611], ["B", 0.1062, 0.1688, 0.6285], ["Ta", 0.638, 0.8235, 0.6553], ["O", 0.5083, 0.4937, 0.7059], ["O", 0.0042, 0.9993, 0.7694], ["O", 0.3984, 0.8203, 0.9261], ["O", 0.4906, 0.7802, 0.8349], ["O", 0.1571, 0.1691, 0.6548], ["B", 0.1577, 0.3938, 0.8567], ["Ta", 0.4539, 0.2321, 0.9347], ["O", 0.7404, 0.7444, 0.7954], ["O", 0.6834, 0.6997, 0.9146], ["Ta", 0.7502, 0.8472, 0.8864], ["B", 0.1545, 0.8085, 0.6452], ["O", 0.7057, 0.8467, 0.748], ["O", 0.1506, 0.3004, 0.6149], ["O", 0.67, 0.3447, 0.8144], ["O", 0.5179, 0.1629, 0.6545], ["Ta", 0.1031, 0.4438, 0.7978], ["O", 0.4576, 0.3841, 0.6594], ["O", 0.646, 0.3316, 0.9627], ["Ta", 0.3238, 0.1398, 0.658], ["O", 0.1247, 0.9412, 0.925], ["O", 0.6743, 0.8469, 0.6162], ["B", 0.9464, 0.1503, 0.8572], ["Ta", 0.0891, 0.1033, 0.8043], ["O", 0.8242, 0.1299, 0.9658], ["O", 0.882, 0.3332, 0.657], ["O", 0.9648, 0.7284, 0.7771], ["O", 0.0183, 0.9808, 0.9661], ["O", 0.8783, 0.5664, 0.8275], ["O", 0.2184, 0.4859, 0.7647], ["B", 0.9021, 0.335, 0.6286], ["O", 0.1187, 0.9399, 0.8168], ["O", 0.3583, 0.5757, 0.925], ["O", 0.6877, 0.866, 0.9658], ["O", 0.1537, 0.6501, 0.7968], ["Ta", 0.6935, 0.5637, 0.9371], ["O", 0.8441, 0.075, 0.8778], ["B", 0.5005, 0.8551, 0.8594], ["O", 0.6571, 0.9949, 0.7193], ["Ta", 0.2083, 0.3721, 0.9203], ["Ta", 0.0498, 0.726, 0.813], ["O", 0.9802, 0.0744, 0.8384], ["O", 0.0201, 0.2094, 0.9143], ["O", 0.5034, 0.4915, 0.6146], ["Ta", 0.9159, 0.424, 0.9285], ["O", 0.326, 0.6753, 0.9666], ["O", 0.5014, 0.6176, 0.6558], ["O", 0.4294, 0.2139, 0.8595], ["B", 0.7124, 0.0768, 0.6953], ["O", 0.2217, 0.9426, 0.6617], ["O", 0.8294, 0.667, 0.9669], ["O", 0.1927, 0.0061, 0.878], ["O", 0.5194, 0.0359, 0.614], ["O", 0.3731, 0.2322, 0.6964], ["O", 0.1759, 0.3451, 0.9626], ["O", 0.8108, 0.2369, 0.9121], ["O", 0.8543, 0.7297, 0.725], ["O", 0.903, 0.3937, 0.7998], ["O", 0.5309, 0.5061, 0.9642], ["O", 0.2841, 0.2388, 0.8063], ["B", 0.6521, 0.8676, 0.724], ["O", 0.4913, 0.9896, 0.9652], ["B", 0.5634, 0.1662, 0.6277], ["O", 0.2078, 0.4744, 0.8318], ["O", 0.1509, 0.8486, 0.9669], ["B", 0.766, 0.9976, 0.9523], ["B", 0.8154, 0.4326, 0.8139], ["O", 0.2409, 0.4032, 0.8784], ["B", 0.4468, 0.3735, 0.6891], ["O", 0.3369, 0.6723, 0.6161], ["B", 0.5062, 0.6145, 0.7143], ["B", 0.3333, 0.7376, 0.6412], ["B", 0.3632, 0.6895, 0.9387], ["B", 0.4406, 0.9514, 0.9379], ["O", 0.4507, 0.6217, 0.7857], ["O", 0.4618, 0.8268, 0.6547], ["O", 0.8371, 0.6816, 0.6158], ["Ta", 0.9211, 0.6518, 0.6957], ["O", 0.1537, 0.8372, 0.6158], ["O", 0.7373, 0.0135, 0.6723], ["O", 0.8462, 0.2032, 0.6147], ["O", 0.3089, 0.2651, 0.9199], ["O", 0.7421, 0.2161, 0.6977], ["O", 0.8581, 0.5566, 0.9191], ["O", 0.7973, 0.4536, 0.6876], ["B", 0.3651, 0.5731, 0.7623], ["B", 0.0867, 0.9476, 0.8978], ["O", 0.0714, 0.6614, 0.7106], ["O", 0.1718, 0.7784, 0.8462], ["B", 0.8699, 0.143, 0.9083], ["O", 0.3327, 0.1626, 0.6161], ["O", 0.0084, 0.2965, 0.8563], ["Ta", 0.4723, 0.2788, 0.824], ["O", 0.0154, 0.0367, 0.6153], ["O", 0.4448, 0.0616, 0.9213], ["O", 0.9903, 0.7327, 0.6565], ["O", 0.2065, 0.7149, 0.652], ["O", 0.4013, 0.0781, 0.8142], ["B", 0.0932, 0.9221, 0.9529], ["O", 0.9794, 0.4663, 0.6152], ["B", 0.488, 0.502, 0.6425], ["O", 0.9701, 0.468, 0.9666], ["O", 0.5872, 0.3958, 0.9139], ["O", 0.5733, 0.8482, 0.8821], ["B", 0.8058, 0.332, 0.6799]]}, "definitions": "The barrier for holes is the channel's valence edge less the insulator's, and that for electrons is the insulator's conduction edge less the channel's. By our own rule, the glass's valence edge passes over one filled level for every 20 anions, which in oxides usually puts it 0.2 to 0.7 eV under the highest, and with nitrogen can put it further. Its conduction edge passes over up to as many empty levels that are spread over fewer than ten atoms.", "notes_on_the_results": {"known_limit": "Against 12 measured cases on GaN and SiC, ten of this method's conduction edges were within about 0.8 eV, as often high as low. MgO's was about 3 eV too low, and that of an oxide of Al and Ti 1.5 eV too high. So a change in the barrier for electrons between insulators was no better than predicting none. "}, "run_times": ["r²SCAN and HSE06 on the channel's crystal (8 atoms): 8 s on 16 vCPUs (Intel Xeon).", "melt, quench and vibrations of the glass with PET-MAD, 6 runs (116 atoms): 1,143 to 2,749 s each on 4 vCPUs (AMD EPYC, Intel Xeon).", "r²SCAN relaxation of the glass in the DFT code, 6 runs (116 atoms): 215 to 746 s each on 16 vCPUs (AMD EPYC, Intel Xeon).", "levels of the glass in the DFT code, once with HSE06 and twice with dielectric-dependent PBE0, 6 runs (116 atoms): 225 to 488 s each on 16 vCPUs (AMD EPYC, Intel Xeon).", "melt and quench of the insulator on the channel with PET-MAD, 10 runs (290 atoms): 1,222 to 2,003 s each on 16 vCPUs (AMD EPYC).", "r²SCAN relaxation of the stack in the DFT code, 10 runs (386 atoms): 206 to 440 s each on 16 vCPUs (AMD EPYC, Intel Xeon)."]}